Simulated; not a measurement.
{"subject": "Segregation of S in place of Al to the coincidence interface of RuAl(110) with O-terminated α-quartz SiO2(0001)", "series": ["Guests in place of Al at the coincidence interface of RuAl(110) with O-terminated α-quartz SiO2(0001), in which the guest changes", "S in place of Al at the interfaces of RuAl (CsCl type), in which the other material or the faces that meet changes"], "method": "Plane-wave PAW r²SCAN, at a cutoff of 540 eV, with no spin–orbit coupling, zero-point energy or entropy. The periodic cell has 234 sites and one guest for every 1.26 nm² of the interface, 8.4 Å from its images. Its size is fixed, and its second interface, whose atoms are held, is 13.8 Å away across the RuAl. The learned potential PET-MAD proposed forms at the interface from 77 starts. r²SCAN relaxed 7 of those forms, mostly the likeliest to be lowest. The perfect crystal, in a cell of 128 sites, was searched likewise. Throughout, the perfect crystal included, the guest replaces one Al atom. It may prefer another sort of site, which isn't compared here. A guest beside a vacancy wasn't tried, and a large one may lie lower there. Nor was it tried on the sites of the SiO2 or inside that, where it may lie lower. Relaxations ran to 0.015 eV/Å, looser than the program's default, on 3 k-points with a Gaussian smearing of 0.25 eV. Each energy is a single point on 19 k-points, at a smearing of 0.15 eV, with a search for lower electronic states, extrapolated to no smearing. In those the program solves a few k-points and interpolates to the rest, which isn't its default, and the search's trials take a coarser mesh. The other cells' meshes are about as dense. The other methods are such single points on r²SCAN's lowest structures, scaled to their own volume of RuAl: PBEsol (510 eV, lengths × 0.9975) and RPBE (510 eV, lengths × 1.0131). Neighbours are an element's atoms up to 1.25 times as far as its nearest. A segregation energy is a form's energy less that of the guest's lowest form in the perfect crystal, so a negative one means that the interface binds it. Whether the guest would dissolve or precipitate isn't tested.", "known_errors": "In our tests on 6 cases at interfaces, twice the area moved the lowest segregation energy by 0.04 eV on average (8% of the mean size, and at most 0.11 eV), and the change in the work of separation by 0.07 eV on average (8% of the mean size, and at most 0.18 eV). Harder searches on other potentials found a form over 0.05 eV lower, in the bulk or at the interface, in none of 20 random cases, and on the faces in 4 of 20. None of those tests had a compound wire or SiO2. ", "lab_check": "Too few measurements could be compared to pass or fail our segregation energies at interfaces. Against the only one, a loosely measured enthalpy at Al's interface with Al₂O₃, r²SCAN bound the guest too weakly, by 57% of the measured size.", "clean_interface": {"method": "r²SCAN", "surface_cells_of_wire_and_partner": [10, 6], "angle_between_their_shortest_lattice_vectors_deg": 0.0, "wire_strain_percent": 0, "partner_principal_strains_percent": [1.1, -1.0], "wire_thickness_A": 13.8, "partner_thickness_A": 10.7, "wire_atoms_in_a_full_layer": 20, "wire_atoms_added_at_the_interface": 12, "wires_outer_layers": [{"atoms": 12, "spacing_from_the_partners_first_layer_A": 1.12}], "pairs_across_the_interface": {"Al-O": {"shortest_A": 1.73, "within_2.24_A": {"pairs_per_nm2": 15.1, "mean_A": 1.89}}, "Al-Si": {"shortest_A": 2.64, "within_2.78_A": {"pairs_per_nm2": 0.8, "mean_A": 2.64}}, "Ru-O": {"shortest_A": 2.17, "within_2.54_A": {"pairs_per_nm2": 1.6, "mean_A": 2.18}}, "Ru-Si": {"shortest_A": 3.04, "within_3.08_A": {"pairs_per_nm2": 0.8, "mean_A": 3.04}}}, "work_of_separation_J_m2": 6.27, "parted_face": "The faces keep the interface's own arrangement or number of atoms, so they aren't both perfect.", "work_of_adhesion_against_a_perfect_face_J_m2": 5.44, "work_of_parting_one_layer_within_the_wire_J_m2": 3.55, "bonds_that_the_partners_bare_face_formed_A": {"O-O": [1.61, 1.61, 1.61, 1.61, 1.61, 1.62]}, "partner": "Every layer of it has distorted, by 0.17 to 1.03 Å.", "doubts": ["Some of these results are doubtful; see the notes after them."], "found_by": "learned potentials' searches over translations and the number of the wire's formula units, with the lowest forms relaxed in r²SCAN. The orientation and termination were chosen, and the interface was kept sharp.", "antisites": "The clean interface already has Ru on sites of the crystal's Al (2.4 to 2.6 Å from the plane). Sites here are named by their atoms in the clean cell. So a guest or vacancy in such an atom's place is really on the other sublattice, and its binding includes that antisite's removal, while the other element in its place restores the crystal's order.", "notes_on_the_results": {"doubts": ["It has an electronic state 0.10 eV a cell below the one in which it was relaxed."]}}, "doubts": ["Some of these results are doubtful; see the notes after them."], "in_the_perfect_crystal": [{"form": "in place of Al", "r²SCAN": {"site_without_the_guest": {"neighbours": "8 Ru at a mean 2.58 Å and 6 Al at a mean 2.98 Å", "Voronoi_volume_A3": 13.3}, "guest_to_neighbours_A": {"Ru": [2.46, 2.46, 2.46, 2.47, 2.47, 2.47, 2.47, 2.47], "Al": [3.1, 3.1, 3.1, 3.1, 3.1, 3.1]}, "guest_Voronoi_volume_A3": 12.2, "largest_move_of_the_host_A": 0.12, "guest_Bader_charge_e": -0.6}}], "at_the_interface": [{"form": "in place of Al, 0.9 Å from the plane", "such_places_per_nm2": 0.79, "r²SCAN": {"site_without_the_guest": {"neighbours": "2 O at a mean 1.94 Å and 2 Ru at a mean 2.50 Å", "Voronoi_volume_A3": 15.4}, "guest_off_that_site_A": 1.29, "guest_to_neighbours_A": {"Ru": [2.28, 2.28], "Al": [2.42, 2.71, 2.91], "O": [3.13, 3.18, 3.22, 3.26, 3.31, 3.32, 3.61]}, "guest_Voronoi_volume_A3": 17.6, "largest_move_of_the_host_A": 0.96, "guest_Bader_charge_e": -0.89, "segregation_energy_eV": -1.48}}, {"form": "in place of Al, 0.8 Å from the plane", "such_places_per_nm2": 0.79, "r²SCAN": {"site_without_the_guest": {"neighbours": "1 O at a mean 1.85 Å and 4 Ru at a mean 2.60 Å", "Voronoi_volume_A3": 15.8}, "guest_off_that_site_A": 0.64, "guest_to_neighbours_A": {"Ru": [2.29, 2.31, 2.4], "Al": [2.55, 2.93, 3.1], "O": [3.14, 3.17, 3.18, 3.21, 3.39, 3.66, 3.79, 3.81]}, "guest_Voronoi_volume_A3": 17.3, "largest_move_of_the_host_A": 1.09, "guest_Bader_charge_e": -0.7, "segregation_energy_eV": -1.43}}, {"form": "in place of Al, 0.8 Å from the plane", "such_places_per_nm2": 0.79, "r²SCAN": {"site_without_the_guest": {"neighbours": "1 O at a mean 1.89 Å and 6 Ru at a mean 2.65 Å", "Voronoi_volume_A3": 15.4}, "guest_off_that_site_A": 0.72, "guest_to_neighbours_A": {"Ru": [2.26, 2.29, 2.43, 2.45, 2.78], "O": [2.86, 3.21, 3.24, 3.53], "Al": [3.04, 3.26, 3.63]}, "guest_Voronoi_volume_A3": 16.5, "largest_move_of_the_host_A": 0.48, "guest_Bader_charge_e": -0.52, "segregation_energy_eV": -1.34}}, {"form": "off its site, 0.9 Å from the plane, with one Al site left empty 1.5 Å away", "such_places_per_nm2": 0.79, "r²SCAN": {"site_without_the_guest": {"neighbours": "2 O at a mean 1.89 Å and 2 Ru at a mean 2.58 Å", "Voronoi_volume_A3": 15.2}, "guest_off_that_site_A": 1.5, "guest_to_neighbours_A": {"Ru": [2.27, 2.3], "Al": [2.39, 2.66, 2.97]}, "guest_Voronoi_volume_A3": 17.7, "largest_move_of_the_host_A": 0.65, "guest_Bader_charge_e": -0.91, "segregation_energy_eV": -1.23}}, {"form": "in place of Al, 0.9 Å from the plane", "such_places_per_nm2": 0.79, "r²SCAN": {"site_without_the_guest": {"neighbours": "2 O at a mean 1.91 Å and 4 Ru at a mean 2.75 Å", "Voronoi_volume_A3": 14.9}, "guest_off_that_site_A": 0.73, "guest_to_neighbours_A": {"Ru": [2.28, 2.29, 2.3, 2.62], "O": [2.82, 3.09, 3.52], "Al": [3.12, 3.18, 3.21, 3.62, 3.82]}, "guest_Voronoi_volume_A3": 17.3, "largest_move_of_the_host_A": 0.67, "guest_Bader_charge_e": -0.46, "segregation_energy_eV": -1.15}}, {"form": "in place of Al, 1.0 Å from the plane (the tightest site)", "such_places_per_nm2": 0.79, "r²SCAN": {"site_without_the_guest": {"neighbours": "3 O at a mean 1.99 Å", "Voronoi_volume_A3": 12.7}, "guest_off_that_site_A": 0.74, "guest_to_neighbours_A": {"Ru": [2.23, 2.25, 2.26], "O": [2.78, 2.94, 3.01, 3.39], "Al": [2.92, 3.19, 3.19, 3.32]}, "guest_Voronoi_volume_A3": 17.2, "largest_move_of_the_host_A": 0.69, "guest_Bader_charge_e": -0.36, "segregation_energy_eV": -0.76}}, {"form": "in place of Al, 2.6 Å from the plane (the roomiest site)", "such_places_per_nm2": 0.79, "r²SCAN": {"site_without_the_guest": {"neighbours": "7 Ru at a mean 2.65 Å and 5 Al at a mean 3.15 Å", "Voronoi_volume_A3": 17.2}, "guest_to_neighbours_A": {"Ru": [2.34, 2.34, 2.44, 2.45, 2.49, 2.52], "Al": [2.88, 3.04, 3.05, 3.33]}, "guest_Voronoi_volume_A3": 15.7, "largest_move_of_the_host_A": 0.12, "guest_Bader_charge_e": -0.62, "segregation_energy_eV": -0.67}}], "lowest_form": {"segregation_energy_eV": {"r²SCAN": -1.48, "PBEsol": -1.06, "RPBE": -1.55}, "agreement": "The methods agree on the sign. In r²SCAN, PBEsol and RPBE the interface binds the guest. They span 0.49 eV, or 32% of the largest."}, "cohesion": {"method": "The cell is parted between its two materials by 13 Å of vacuum, with a dipole correction, and relaxed. The change in the work of separation is the guest's energy on the faces less that in its lowest form at the interface (Rice and Wang's measure), so a positive one strengthens it and a negative one embrittles it. This is ideal brittle parting, with no plasticity, and it matters only as far as the guest gathers there. r²SCAN relaxed 3 of the potential's forms on the faces. The two materials stay joined at the cell's second interface.", "lab_check": "This sort missed its lab check, of the sign of a guest's effect on adhesion. With the guest in the lowest form that counted on either face, r²SCAN (in some cases r²SCAN+rVV10) had the right sign in 12 of 13 cases where it lowers a measured adhesion, and in 6 of 11 where it raises one (3 of 11 before we found values on oxides' faces unsound, and stopped counting them). With the guest kept on the wire's face those were 9 of 13 and 9 of 11. Most of the measurements are loose, and a bare face can be far more reactive than a real one.", "doubts": ["The bare oxygen-rich face is far more reactive than a real one, and the lowest way of pairing its oxygens wasn't searched for.", "Some of these results are doubtful; see the notes after them."], "with_the_guest_on_the_face_of_the_wire": {"form": "in place of Al, 0.2 Å beneath the outermost plane of the face of RuAl", "r²SCAN": {"site_without_the_guest": {"neighbours": "2 Ru at a mean 2.38 Å and 4 Al at a mean 2.99 Å"}, "guest_off_that_site_A": 0.71, "guest_to_neighbours_A": {"Ru": [2.33, 2.34], "Al": [2.38]}, "largest_move_of_the_host_A": 0.19, "guest_Bader_charge_e": -0.9, "change_in_work_function_eV": 0.08, "segregation_energy_eV": -2.46}, "change_in_work_of_separation_eV_per_guest": {"r²SCAN": -0.99, "PBEsol": -1.05, "RPBE": -0.98}, "at_this_coverage": {"r²SCAN": {"J_m2": -0.13, "percent_of_the_clean_work": -2.0}}, "agreement": "The methods agree on the sign. In r²SCAN, PBEsol and RPBE it lowers the work of this parting, which may not be the easiest. They span 0.07 eV, or 7% of the largest."}, "with_the_guest_on_the_face_of_the_other_material": "No value is given. That parting may be the easier one.", "notes_on_the_results": {"doubts": ["In r²SCAN and RPBE, on the faces, the cell without the guest is magnetic, which may be an artefact.", "The clean RuAl parts more easily within itself, so this isn't where the joint would break, and its own atoms may also gain by staying on the other face.", "So its faces are metastable, and the value of a guest that disturbs them is unsure by up to about 1.3 eV."]}}, "structure": {"about": "The lowest form at the interface, relaxed in r²SCAN, in Å, from the guest outwards. The interface is normal to z.", "cell": [[0.0, 8.436, 0.0], [-14.914, 0.0, 0.0], [-0.48, -0.466, 24.499]], "atoms": "S 0.00 0.00 0.00; Ru -1.40 0.46 -1.74; Ru 1.45 0.52 -1.68; Al 0.05 -1.76 -1.67; Al -2.66 0.32 0.42; Al 2.88 0.15 0.36; O 0.55 -0.58 3.02; O 2.51 -1.48 1.28; O -2.65 -1.25 1.33; Al 0.08 2.68 -1.81; O -0.26 2.97 1.31; Si 1.29 -1.85 2.40; O 0.26 -2.83 1.71; O -2.44 1.46 1.73; O 2.93 1.19 1.74; Si -1.31 2.42 2.38; Al 2.95 -1.56 -1.92; Ru -3.09 -1.55 -1.79; Al 0.02 0.50 -3.89; Al 0.02 -3.99 0.43; O -0.51 1.72 3.63; Al -2.90 -2.96 0.25; Al -2.76 2.61 -1.70; Si 0.15 0.39 4.25; Al 3.02 2.52 -1.69; Ru -1.47 -3.71 -1.62; Ru 1.64 -3.75 -1.57; Ru -1.49 -1.63 -3.79; Al 3.26 -2.92 0.39; Ru 1.44 -1.62 -3.85; Ru -4.34 0.57 -1.67; Ru 4.48 0.46 -1.57; Si -3.64 -1.81 2.51; Ru -1.47 2.58 -3.83; Ru 1.56 2.58 -3.84; Al 3.01 0.48 -3.83; O 2.08 -2.59 3.60; Al -2.96 0.51 -3.89; Ru -4.47 2.37 0.12; Si 3.91 2.21 2.45; O -2.16 3.66 3.04; O -2.81 -2.36 3.77; Al 0.04 -3.76 -3.80; O -0.93 -0.29 5.25; O 1.51 0.67 5.09; O -4.22 -3.02 1.59; O 3.07 3.50 2.95; O -4.78 -0.79 3.02; O 4.77 -3.10 1.61; O 5.19 2.53 1.42; O 4.66 -1.14 3.53; Ru 4.40 -3.77 -1.68; Ru -5.63 -1.59 -1.56; O -3.47 0.43 4.95; Ru -4.43 -3.81 -1.67; Al -6.08 0.47 0.27; Ru -4.46 -1.66 -3.84; Al -2.95 -3.78 -3.82; O 4.61 1.54 3.74; Ru 4.48 -1.65 -3.85; Al 6.06 0.82 0.58; Al 2.96 -3.74 -3.88; Ru 1.49 0.47 -5.96; Ru -1.48 0.47 -5.97; Al -0.01 -1.64 -5.97; Si -2.36 -3.83 4.31; Al 5.77 -1.67 -1.73; Si 2.63 -3.97 4.19; O 6.14 -0.83 1.49; Ru -4.54 2.57 -3.67; O -0.99 -3.68 5.14; Ru 4.52 2.58 -3.78; Si 5.60 -1.97 2.51; Si -2.35 -0.07 6.01; Al 0.01 2.59 -5.92; Si -4.92 0.24 4.28; O 1.51 3.83 5.16; Si 4.95 0.15 4.46; Si 2.50 0.13 6.24; Al -5.68 -3.66 0.59; O -5.67 3.35 1.69; Ru 6.08 2.57 -1.68; O -5.52 1.60 3.66; Al 2.96 -1.64 -5.92; Al -2.94 -1.64 -5.94; Ru -6.24 2.59 -1.57; Al 5.62 4.07 0.43; O 4.03 0.00 5.76; Al -5.96 0.46 -3.77; Al 5.93 0.43 -3.84; Al -3.01 2.58 -5.92; Al 2.99 2.58 -5.96; Ru -1.49 -3.75 -5.92; O 2.08 -1.35 6.73; Ru 1.48 -3.74 -5.95; O -0.28 2.71 6.69; O 3.94 -3.63 5.05; Si -6.51 2.30 2.58; Ru -4.48 0.44 -5.89; O -2.78 -1.46 6.73; Si 0.18 -4.32 6.04; Ru 4.47 0.47 -5.93; O -7.21 1.19 1.59; O -3.55 4.05 5.26; Ru 7.35 0.38 -1.68; O -2.24 1.06 7.16; Ru -7.43 -1.85 0.12; O 2.52 1.16 7.49; Al 5.97 -3.73 -3.78; O 0.46 -3.30 7.27; Al -5.98 -3.77 -3.76; O -5.93 -0.35 5.40; O 6.75 -2.73 3.39; Al 0.02 0.47 -8.09; O 6.50 0.22 4.89; Si -1.27 2.15 7.84; Si 1.22 -2.04 7.90; Ru -4.48 -3.73 -5.88; Ru 4.49 -3.75 -5.92; Ru 1.48 -1.64 -8.04; Ru -1.52 -1.63 -8.07; Ru -7.37 -1.66 -3.65; Ru 7.42 -3.70 -1.47; Ru -1.49 2.58 -8.03; O 0.21 -0.95 8.51; Ru 1.46 2.59 -8.04; Al 6.01 -1.64 -5.90; Al 2.97 0.48 -8.04; O -6.09 -3.71 4.81; Al -3.02 0.49 -8.04; O 7.27 3.14 3.37; Al -6.01 -1.65 -5.94; O 4.40 2.95 6.84; Ru 7.42 2.56 -3.80; Al -5.92 2.58 -5.92; Al 5.94 2.57 -5.95; Si -4.99 -4.14 5.94; Al -0.04 -3.74 -8.04; Si 4.93 -4.10 6.22; Si -3.85 -2.01 7.81; Si 3.52 2.30 8.03; O -5.40 2.91 6.67; O -4.91 -2.96 7.04; O -0.42 1.51 9.04; Ru 4.47 -1.64 -7.98; Ru -4.45 -1.65 -8.01; O -2.12 3.35 8.47; Si 7.31 -3.97 4.29; Al 2.98 -3.75 -8.05; Al -2.97 -3.76 -8.06; O 4.99 -2.98 7.38; O 6.40 -4.26 5.59; Ru 7.47 0.48 -5.88; Si -7.37 -0.07 6.08; Ru -4.49 2.59 -8.04; Ru 4.48 2.58 -8.05; O -4.60 -0.75 8.47; Si 0.08 0.13 9.71; O 2.59 3.41 8.72; O 2.18 -2.51 9.13; O 7.05 -1.38 6.89; O -3.17 -2.82 9.02; Al -5.95 0.46 -8.03; Al 5.97 0.48 -8.04; O 5.17 -0.71 8.64; Si 6.03 -1.92 8.02; Ru 7.46 -3.78 -5.87; Al -0.08 -1.61 -10.11; O -7.32 1.18 7.10; Ru -1.54 0.49 -10.17; Si -6.35 2.27 7.82; O 4.53 1.76 9.15; Ru 1.53 0.43 -10.24; Al 0.01 2.58 -10.15; Al 3.03 -1.66 -10.06; O 1.41 0.49 10.56; Al -5.98 -3.74 -8.03; Al 6.00 -3.75 -8.02; O -5.54 1.56 9.02; Al -3.00 -1.63 -10.19; Si -2.44 -4.09 9.70; Al 2.90 2.63 -10.07; O -0.99 -0.46 10.78; Al -3.01 2.59 -10.09; Si 2.48 -3.91 9.86; Si -4.97 0.21 9.71; Ru 1.43 -3.71 -10.16; Ru -1.48 -3.76 -10.25; Si 5.05 0.39 9.80; Ru 7.45 -1.64 -8.01; Ru 4.42 0.54 -10.21; Ru -4.48 0.48 -10.21; O -1.18 -3.54 10.55; Ru 7.48 2.58 -8.03; O -3.77 0.64 10.72; O -7.23 3.47 8.45; O 4.00 -0.09 10.99; Al 5.86 -1.58 -10.03; Ru -4.50 -3.75 -10.17; Al -5.87 -1.60 -10.04; Ru 4.52 -3.78 -10.15; O 6.85 -2.61 9.21; O 1.32 -4.30 10.97; O -3.34 3.57 10.84; Al 6.03 2.59 -10.09; Al -5.97 2.58 -10.19; Al -0.09 0.64 -12.09; O 3.76 -3.85 10.87; Al 2.41 -0.05 11.99; Ru 1.50 -1.66 -12.05; O -6.02 -0.57 10.69; Ru -1.79 -2.11 12.16; O 6.36 0.53 10.73; Ru -1.59 2.68 -12.18; Al -2.99 0.22 -12.21; Ru 1.55 2.57 -12.24; Ru 7.46 0.45 -10.17; Al -0.41 -4.30 12.03; O -6.18 -3.74 10.65; Si -7.48 -4.02 9.74; O 6.34 3.68 10.69; Al 3.01 -3.78 -12.04; Al -3.06 -3.45 -12.13; Ru 4.44 -1.62 -12.14; Ru 4.42 2.48 -12.05; Ru 7.43 -3.66 -10.30; Ru -4.72 2.07 12.21; Ru -5.28 -2.09 12.15; Al 6.03 0.35 -12.17; Al -6.01 0.65 -12.22; Al 5.28 -4.22 12.05; Ru 6.82 2.14 12.23; Ru 7.43 -1.77 -11.96; Al -5.85 4.42 -12.21"}, "notes_on_the_results": {"doubts": ["In r²SCAN, at the interface, the final single point has forces of up to 0.26 eV/Å, so the form may lie somewhat lower.", "In r²SCAN and RPBE, at the interface, the cell without the guest is magnetic, which may be an artefact."]}, "run_times": ["relaxations with the learned potential PET-MAD, which propose the guest's sites, 3 runs (128 to 234 atoms): 49 to 1,911 s each on 16 vCPUs (AMD EPYC, Intel Xeon).", "r²SCAN relaxation, 2 runs (128 atoms): 159 to 183 s each on 8 vCPUs (AMD EPYC).", "r²SCAN single point, with a search for lower electronic states, in the DFT code, 4 runs (128 to 234 atoms): 33 to 146 s each on one H100.", "r²SCAN single point, with a search for lower electronic states, in the DFT code (128 atoms): 630 s on 16 vCPUs (Intel Xeon).", "PBEsol stresses of the perfect crystal, for its lattice, in the DFT code (2 atoms): 5 s on 16 vCPUs (AMD EPYC).", "PBEsol single point, with a search for lower electronic states, in the DFT code (128 atoms): 134 s on 16 vCPUs (AMD EPYC).", "PBEsol single point, with a search for lower electronic states, in the DFT code (128 atoms): 25 s on one H200.", "RPBE stresses of the perfect crystal, for its lattice, in the DFT code (2 atoms): 5 s on 16 vCPUs (AMD EPYC).", "RPBE single point, with a search for lower electronic states, in the DFT code (128 atoms): 210 s on 16 vCPUs (AMD EPYC).", "RPBE single point, with a search for lower electronic states, in the DFT code (128 atoms): 24 s on one H200.", "r²SCAN relaxation, 14 runs (234 atoms): 197 to 1,123 s each on 16 vCPUs (AMD EPYC, Intel Xeon).", "r²SCAN single point, with a search for lower electronic states, in the DFT code, 8 runs (234 atoms): 1,563 to 3,514 s each on 32 vCPUs (AMD EPYC, Intel Xeon).", "PBEsol single point, with a search for lower electronic states, in the DFT code, 2 runs (234 atoms): 530 to 674 s each on 32 vCPUs (Intel Xeon).", "RPBE single point, with a search for lower electronic states, in the DFT code, 2 runs (234 atoms): 825 to 902 s each on 32 vCPUs (AMD EPYC).", "r²SCAN relaxation, in which at least one calculation stopped for want of memory: 857 s on 16 vCPUs (AMD EPYC).", "r²SCAN relaxation (234 atoms): 1,301 s on 32 vCPUs (Intel Xeon).", "r²SCAN relaxation, 4 runs (234 atoms): 62 to 81 s each on one H100.", "PBEsol single point, with a search for lower electronic states, in the DFT code, 2 runs (234 atoms): 60 to 64 s each on one H100.", "RPBE single point, with a search for lower electronic states, in the DFT code, 2 runs (234 atoms): 73 to 86 s each on one H100."]}